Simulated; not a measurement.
{"series": "Capture at the levels of Fe_Ga–Mg_Ga in β-Ga₂O₃", "what_changes": "the charge", "about": "These values are gathered from the members' own records, and the series may have further members that aren't given here. A pair of members is compared in the methods that have both. The methods disagree on it if two put it in opposite orders, each by more than any stated margin, and it's otherwise too close to tell if one is within that margin. Signs are counted likewise. A percentage is null where the mean size is within the margin. Agreement between methods doesn't show that they're right.", "quantities": [{"quantity": "the level above the valence band, in eV", "methods_and_checks": ["DFT, in supercells of 120 to 224 sites, with the screened hybrid HSE06, r²SCAN with 1/ε∞ of exact exchange (DD-r²SCAN), the middle-range hybrid HISS and plain r²SCAN. Each has its own band edges and its own curves, along the line between the two charges' minima. A small v is a vacancy. HSE06's levels passed their lab check, missing 55 measured ones, mostly in Si, Ge and GaN, by 0.13 eV on average (10% of the gap), while HISS's and r²SCAN's failed it. HSE06's differences within a host missed by 0.14 eV, nearly their own mean size, its only three in oxides were about 0.4 eV too shallow, and no gate oxide or silicon nitride was checked."], "members": [{"member": "(+1/0)", "note": "It lies on site 2 of Ga's 2 kinds (6 O at a mean 2.00 Å in the crystal) and site 2 of Ga's 2 kinds (6 O at a mean 2.00 Å in the crystal). Its own record has further notes.", "HSE06": 0.65, "DD-r²SCAN": 0.91, "HISS": 0.8, "r²SCAN": 0.56}, {"member": "(0/-1)", "note": "It lies on site 2 of Ga's 2 kinds (6 O at a mean 2.00 Å in the crystal) and site 2 of Ga's 2 kinds (6 O at a mean 2.00 Å in the crystal).", "HSE06": 1.19, "DD-r²SCAN": 1.44, "HISS": 1.33, "r²SCAN": 1.01}], "agreement": {"margin": 0.03, "all methods": {"on_each_member's_sign": {"agree": 2, "disagree": 0}, "on_each_pair's_order": {"disagree": 0}}, "DD-r²SCAN against HSE06": {"on_each_member's_sign": {"agree": 2, "disagree": 0}, "on_each_pair's_order": {"disagree": 0}, "mean_difference": 0.255, "mean_absolute_difference_as_percent_of_the_mean_size": 27.7, "mean_absolute_difference_in_changes_between_members_as_percent_of_their_mean_size": 1.9}, "HISS against HSE06": {"on_each_member's_sign": {"agree": 2, "disagree": 0}, "on_each_pair's_order": {"disagree": 0}, "mean_difference": 0.145, "mean_absolute_difference_as_percent_of_the_mean_size": 15.8, "mean_absolute_difference_in_changes_between_members_as_percent_of_their_mean_size": 1.9}, "r²SCAN against HSE06": {"on_each_member's_sign": {"agree": 2, "disagree": 0}, "on_each_pair's_order": {"disagree": 0}, "mean_difference": -0.135, "mean_absolute_difference_as_percent_of_the_mean_size": 14.7, "mean_absolute_difference_in_changes_between_members_as_percent_of_their_mean_size": 16.7}}}, {"quantity": "the mean of the two charges' relaxation energies, in eV", "methods_and_checks": ["DFT, in supercells of 120 to 224 sites, with the screened hybrid HSE06, r²SCAN with 1/ε∞ of exact exchange (DD-r²SCAN), the middle-range hybrid HISS and plain r²SCAN. Each has its own band edges and its own curves, along the line between the two charges' minima. A small v is a vacancy. These missed their lab check: 20 in HSE06, mostly in GaN, were too large by 0.17 eV on average (53% of their mean), as an offset and not a factor, though changes within a host were good to 28%."], "members": [{"member": "(+1/0)", "note": "It lies on site 2 of Ga's 2 kinds (6 O at a mean 2.00 Å in the crystal) and site 2 of Ga's 2 kinds (6 O at a mean 2.00 Å in the crystal). Its own record has further notes.", "HSE06": 0.99, "DD-r²SCAN": 0.97, "HISS": 1.06, "r²SCAN": 0.89}, {"member": "(0/-1)", "note": "It lies on site 2 of Ga's 2 kinds (6 O at a mean 2.00 Å in the crystal) and site 2 of Ga's 2 kinds (6 O at a mean 2.00 Å in the crystal).", "HSE06": 1.05, "DD-r²SCAN": 1.01, "HISS": 1.14, "r²SCAN": 0.94}], "agreement": {"margin": 0.03, "all methods": {"on_each_member's_sign": {"agree": 2, "disagree": 0}, "on_each_pair's_order": {"disagree": 0}}, "DD-r²SCAN against HSE06": {"on_each_member's_sign": {"agree": 2, "disagree": 0}, "on_each_pair's_order": {"disagree": 0}, "mean_difference": -0.03, "mean_absolute_difference_as_percent_of_the_mean_size": 2.9, "mean_absolute_difference_in_changes_between_members_as_percent_of_their_mean_size": 33.3}, "HISS against HSE06": {"on_each_member's_sign": {"agree": 2, "disagree": 0}, "on_each_pair's_order": {"disagree": 0}, "mean_difference": 0.08, "mean_absolute_difference_as_percent_of_the_mean_size": 7.8, "mean_absolute_difference_in_changes_between_members_as_percent_of_their_mean_size": 33.3}, "r²SCAN against HSE06": {"on_each_member's_sign": {"agree": 2, "disagree": 0}, "on_each_pair's_order": {"disagree": 0}, "mean_difference": -0.105, "mean_absolute_difference_as_percent_of_the_mean_size": 10.3, "mean_absolute_difference_in_changes_between_members_as_percent_of_their_mean_size": 16.7}}}, {"quantity": "the classical barrier to capturing an electron, in eV, where the level is in the gap and the curves give one under 2.5", "methods_and_checks": ["DFT, in supercells of 120 to 224 sites, with the screened hybrid HSE06, r²SCAN with 1/ε∞ of exact exchange (DD-r²SCAN), the middle-range hybrid HISS and plain r²SCAN. Each has its own band edges and its own curves, along the line between the two charges' minima. A small v is a vacancy. These missed their lab check: half of 16 in HSE06 were 0.12 to 2.3 eV where the measured activation energy is under 0.09, so a high one doesn't show that the real capture is slow."], "members": [{"member": "(+1/0)", "note": "It lies on site 2 of Ga's 2 kinds (6 O at a mean 2.00 Å in the crystal) and site 2 of Ga's 2 kinds (6 O at a mean 2.00 Å in the crystal). Its own record has further notes. HSE06's and r²SCAN's rest on an extended curve."}, {"member": "(0/-1)", "note": "It lies on site 2 of Ga's 2 kinds (6 O at a mean 2.00 Å in the crystal) and site 2 of Ga's 2 kinds (6 O at a mean 2.00 Å in the crystal)."}]}, {"quantity": "the classical barrier to capturing a hole, in eV, where the level is in the gap and the curves give one under 2.5", "methods_and_checks": ["DFT, in supercells of 120 to 224 sites, with the screened hybrid HSE06, r²SCAN with 1/ε∞ of exact exchange (DD-r²SCAN), the middle-range hybrid HISS and plain r²SCAN. Each has its own band edges and its own curves, along the line between the two charges' minima. A small v is a vacancy. These missed their lab check: half of 16 in HSE06 were 0.12 to 2.3 eV where the measured activation energy is under 0.09, so a high one doesn't show that the real capture is slow."], "members": [{"member": "(+1/0)", "note": "It lies on site 2 of Ga's 2 kinds (6 O at a mean 2.00 Å in the crystal) and site 2 of Ga's 2 kinds (6 O at a mean 2.00 Å in the crystal). Its own record has further notes. r²SCAN's rests on an extended curve.", "HSE06": 0.02, "DD-r²SCAN": 0.0, "HISS": 0.01, "r²SCAN": 0.03}, {"member": "(0/-1)", "note": "It lies on site 2 of Ga's 2 kinds (6 O at a mean 2.00 Å in the crystal) and site 2 of Ga's 2 kinds (6 O at a mean 2.00 Å in the crystal). HSE06's, DD-r²SCAN's, HISS's and r²SCAN's rest on an extended curve.", "HSE06": 0.02, "HISS": 0.04, "r²SCAN": 0.01}]}]}